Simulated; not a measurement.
{"subject": "A step of wet etching: the Al–N bond of Al(OH)₂(H₂O)–NHAl(OH)₂(H₂O), attacked in water by HF₂⁻ with NH₄⁺, with 3 further water molecules", "context": "The cluster is a free molecule that stands for one site of AlN, with no lattice to hold it. A metal starts with at most four neighbours here, fewer than it has in many solids, and so may react far more easily than its film. Its levels include its uptake of water, which is taken to be fast, so they aren't like for like with a nonmetal's. It can take up only the case's own few waters, which it shares with any second metal, so it may still have too few. The etchant is met in buffered HF. Clusters and etchants are crossed systematically, so this needn't be a workable etch, and one step's rate isn't a film's etch rate.", "cluster_smiles": "[OH][Al]([OH])(<-[OH2])[NH:2][Al:1]([OH])([OH])<-[OH2]", "etchant_smiles": "[F-:3].F.[NH4+]", "numbered_atoms": "1 is the centre, 2 leaves it, and 3 or an atom like it attacks. Protons on N, O, S and halogens are free to move, so the names are of the starting forms.", "total_charge": 0, "method": {"search": "A learned potential (OrbMol-v2), with a correction for the solvent that we fitted to DFT, searched at random for the complexes, intermediates and saddles, with protons passing directly or by way of the other molecules. It kept only paths on which the named etchant breaks the named bond, though a water may bind the centre too, and which leave the cluster's other bonds whole. So an attack by another of the molecules, on another bond or on a capping group may be faster. It also left out structures with a further bridge to a metal, which can be much lower. Most of that search ran on a quicker network that we taught to copy the potential, which then refined the lowest. A second search tried more of the waters on each metal, and other ways of sharing them and their protons, at the minima and saddles of the likelier paths, and a third did so again at those that then seemed to decide the barrier. DFT converged those that seemed clearly lower, and ωB97M-V chose among them. B3LYP-D4 binds each of a metal's ligands about 10 kJ/mol more weakly than ωB97M-V. That, and its liking for H₃O⁺, were then allowed for in choosing those forms, the paths and the side wells. All structures are closed shells, so no path by way of radicals, or of the solid's own electrons and holes, was searched.", "structures_and_vibrations": "B3LYP-D4 in PySCF, in a C-PCM continuum of water with SMD's radii (but at least 2 Å for metals), then converged the lowest candidates, followed each saddle downhill to both its ends by relaxations in short steps, and gave the vibrations, by differences of its forces. Its basis is def2-SVP on H to F, and def2-TZVP on heavier atoms without the main groups' f functions, with diffuse functions on N, chalcogens and halogens. Every structure, vibration and energy here is from DFT or beyond. ", "energies": "Final energies are single points by PySCF, in the def2-TZVPD basis with density fitting, in SMD's continuum of water at 25 °C, with SMD18's radii for Br and I and at least 2 Å for each metal. Elements past Kr have def2's scalar-relativistic core potentials, and there is no other relativity, no spin–orbit coupling and no counterpoise correction. The second continuum is C-PCM, with 1.2 times the van der Waals radii (1.32 Å for H, and at least 2.4 Å for metals) and no surface tensions. The values in a vacuum are on the same structures. There most ions with two or more negative charges don't bind their last electrons, which only the basis holds in. CCSD(T) is a composite estimate of its basis limit in a vacuum, with ωB97M-V's solvation energy added: Hartree–Fock in quadruple zeta, MP2's correlation extrapolated from triple and quadruple zeta (both by PySCF), and Psi4's DLPNO-CCSD(T) less its local MP2 in triple zeta, with its normal cut-offs, but for a tight one on pairs and looser ones on triples. The bases are jun-cc-pV(n+d)Z for H, B to F and Al to Cl, cc-pwCVnZ for the d block, and aug-cc-pwCVnZ less its highest diffuse shell for the heavier p block, with core potentials from Cu on. The d block's outer cores and the heavier p block's d shells are correlated, and other cores are frozen. On 14 small reactions of ours, the local approximation was 0.014 eV (0.6% of their mean size) from canonical CCSD(T) on average, and at most 0.04 eV (3%), and bound every complex a little too weakly.", "charges_and_bond_orders": "Charges, Wiberg's bond orders (both in intrinsic atomic orbitals) and frontier levels are ωB97M-V's in SMD. Atoms are numbered by their lines in that point's own structure, and angles are in degrees.", "free_energies": "A free energy adds to each method's energy the zero-point and thermal terms of a rigid rotor and harmonic oscillator, with Grimme's free-rotor entropy for soft modes, at 1 mol/L. Each state is the lowest arrangement that was found for it, with no symmetry number or entropy of conformers, so values are for one bond. Changes of conformer and of hydrogen bonds, the moves of protons away from an intermediate's centre or within the reactants' and products' complexes, and a metal's uptake of water are all taken to be fast.", "barriers_and_rates": "The barrier is the largest rise in free energy along the path, from the separate reactants, their complex, or any intermediate that is reached before that rise's top. B3LYP-D4, with estimated thermal terms, judges which minima off the path are so reached. But where such a minimum seemed deep enough to raise the barrier, and its way in lay within about 30 kJ/mol of that top, ωB97M-V at 25 °C settles it for all methods. Every method's barrier is along the path that is lowest by ωB97M-V, which needn't be its own lowest. Rates are Eyring's, with no tunnelling or recrossing. The continuum is that of pure water at 25 °C at every temperature, which is a rough stand-in for a hot or concentrated bath, and its own entropy is counted in the energy. Bringing molecules together costs a gas's entropy here, so a barrier from the separate reactants probably grows too fast with temperature, by roughly 15 kJ/mol in 100 K, and these rates give no reliable activation energy."}, "known_errors": "These calculations missed their check against measurements, in every method. On 31 measured rates of molecules in water, ωB97M-V's barriers are 13 kJ/mol (17%) off on average, which is over a hundredfold in rate. It orders 49 of 53 clearly different pairs of molecules' rates rightly, but its differences are about as far off as the measured ones are large. Against 19 etch rates of Si, Ge and their compounds, each taken as one site's barrier, it's 27 kJ/mol (30%) off, and orders only 16 of 21 clear pairs rightly, so it doesn't predict selectivities. Its 22 activation energies are 30 kJ/mol (51%) too low on average. No molecule tested an oxidation, fluoride's attack on Si, or any bond of Si or Ge but Si–O, and nothing tested HfO₂, ZrO₂, a low-k film or any III–V compound but AlN. For metals, ωB97M-V's barriers are 15 kJ/mol (29%) too low on average for eight exchanges on dissolved Al and Ga. Against nine etch rates of metals' oxides they are 44 (54%) too low, and order only 8 of 14 clear pairs rightly. In our own tests, three new searches in place of the one, with an earlier and less thorough way of following them up, moved 102 barriers by 4 kJ/mol (6%) on average, 13 of them by over 10, and by at most 26. Converging and vibrating the structures again in a triple-zeta basis on every atom moved 21 smaller cases' barriers by 1.2 kJ/mol (1.4%) on average, and by at most 4. The forces leave out the grid's response. Adding it, on a finer grid, moved 34 structures' free energies by 0.3 kJ/mol on average (0.4% of a typical barrier), and by at most 3.", "separate_reactants": {"about": "The zero of every level is the cluster alone at 1 mol/L, and the etchant together with its waters at 1 mol/L, each in the continuum. That leaves out the coming together of HF₂⁻ and NH₄⁺ from a dilute bath, whose free energy is +11 kJ/mol by ωB97M-V at 1 mol/L, from three waters round each. The cluster's form has NH₂(Al)(Al) and OH(Al) in place of the named form's NH(Al)(Al) and OH₂(Al), since none was found that is clearly lower by ωB97M-V. Its metal has taken up no more water there, so the other levels include any that it then binds.", "cluster": {"centre": "Al6", "centre's_charge": 1.55, "centre's_neighbours": [{"atoms": "Al6–N5", "group": "NH₂(Al), which leaves", "length_ang": 1.929, "bond_order": 0.43, "charge": -1.07, "hydrogen_bonds_accepted": 0}, {"atoms": "Al6–O7", "group": "OH", "length_ang": 1.746, "bond_order": 0.65, "charge": -0.99, "hydrogen_bonds_accepted": 0, "angle_from_the_leaving_atom": 110}, {"atoms": "Al6–O8", "group": "OH", "length_ang": 1.745, "bond_order": 0.66, "charge": -0.99, "hydrogen_bonds_accepted": 0, "angle_from_the_leaving_atom": 112}, {"atoms": "Al6–O9", "group": "OH", "length_ang": 1.787, "bond_order": 0.53, "charge": -0.9, "hydrogen_bonds_accepted": 1, "angle_from_the_leaving_atom": 99}], "highest_filled_eV": -10.821, "lowest_empty_eV": 0.446}, "etchant_with_its_waters": {"molecules": "HF₂⁻ + NH₄⁺ + 3 H₂O", "highest_filled_eV": -11.541}}, "mechanism": "binding first: the metal takes a new group, beside its waters or in place of one, and the bond breaks afterwards", "lowest_path_found": [{"point": "the reactants' complex", "molecules": "Al₂H₁₂NO₇⁺ + 2 F⁻ + NH₄⁺ + 2 H₂O", "free_energy_at_25_C_kJ_per_mol": {"ωB97M-V": -3.6, "PBE0-D3(BJ)": -9.3, "r²SCAN-D4": -16.3, "LC-ωPBE-D3(BJ)": -5.4, "ωB97M-V in C-PCM": -5.8}, "energy_without_thermal_terms_by_ωB97M-V_kJ_per_mol": -90.3, "centre": "Al6", "centre's_charge": 1.48, "centre's_neighbours": [{"atoms": "Al6–N5", "group": "NH₂(Al), which leaves", "length_ang": 1.952, "bond_order": 0.43, "charge": -1.05, "hydrogen_bonds_accepted": 0}, {"atoms": "Al6–O7", "group": "OH", "length_ang": 1.767, "bond_order": 0.63, "charge": -0.99, "hydrogen_bonds_accepted": 0, "angle_from_the_leaving_atom": 113}, {"atoms": "Al6–O8", "group": "OH", "length_ang": 1.783, "bond_order": 0.58, "charge": -0.94, "hydrogen_bonds_accepted": 1, "angle_from_the_leaving_atom": 124}, {"atoms": "Al6–O9", "group": "OH₂", "length_ang": 1.94, "bond_order": 0.37, "charge": -0.75, "hydrogen_bonds_accepted": 0, "angle_from_the_leaving_atom": 91}, {"atoms": "Al6–O13", "group": "OH₂", "length_ang": 2.013, "bond_order": 0.32, "charge": -0.72, "hydrogen_bonds_accepted": 0, "angle_from_the_leaving_atom": 89}]}, {"point": "saddle 1", "what": "Between the two ends of its descents, Al6–F10 forms.", "unstable_mode_per_cm": "97i", "that_mode_mostly_changes": ["Al6–F10"], "free_energy_at_25_C_kJ_per_mol": {"ωB97M-V": -3.2, "PBE0-D3(BJ)": 6.9, "r²SCAN-D4": -12.4, "LC-ωPBE-D3(BJ)": 1.0, "ωB97M-V in C-PCM": -6.8}, "energy_without_thermal_terms_by_ωB97M-V_kJ_per_mol": -96.1, "centre": "Al6", "centre's_charge": 1.49, "centre's_neighbours": [{"atoms": "Al6–N5", "group": "NH₂(Al), which leaves", "length_ang": 1.909, "bond_order": 0.46, "charge": -1.04, "hydrogen_bonds_accepted": 0}, {"atoms": "Al6–O7", "group": "OH", "length_ang": 1.789, "bond_order": 0.55, "charge": -0.94, "hydrogen_bonds_accepted": 1, "angle_from_the_leaving_atom": 104}, {"atoms": "Al6–O8", "group": "OH", "length_ang": 1.787, "bond_order": 0.53, "charge": -0.94, "hydrogen_bonds_accepted": 1, "angle_from_the_leaving_atom": 112}, {"atoms": "Al6–O9", "group": "OH", "length_ang": 1.761, "bond_order": 0.64, "charge": -0.99, "hydrogen_bonds_accepted": 0, "angle_from_the_leaving_atom": 115}, {"atoms": "Al6–F10", "group": "F", "length_ang": 2.579, "bond_order": 0.14, "charge": -0.7, "hydrogen_bonds_accepted": 1, "angle_from_the_leaving_atom": 78}]}, {"point": "intermediate 1", "what": "an intermediate with the bond whole, and a new group other than water on the metal", "molecules": "Al₂H₁₂NO₇F + F⁻ + NH₄⁺ + 2 H₂O", "free_energy_at_25_C_kJ_per_mol": {"ωB97M-V": -44.0, "PBE0-D3(BJ)": -37.1, "r²SCAN-D4": -51.9, "LC-ωPBE-D3(BJ)": -39.8, "ωB97M-V in C-PCM": -56.4}, "energy_without_thermal_terms_by_ωB97M-V_kJ_per_mol": -138.5, "centre": "Al6", "centre's_charge": 1.45, "centre's_neighbours": [{"atoms": "Al6–N5", "group": "NH₂(Al), which leaves", "length_ang": 2.001, "bond_order": 0.4, "charge": -1.04, "hydrogen_bonds_accepted": 0}, {"atoms": "Al6–O7", "group": "OH₂", "length_ang": 1.974, "bond_order": 0.34, "charge": -0.75, "hydrogen_bonds_accepted": 0, "angle_from_the_leaving_atom": 93}, {"atoms": "Al6–O8", "group": "OH₂", "length_ang": 2.012, "bond_order": 0.33, "charge": -0.73, "hydrogen_bonds_accepted": 0, "angle_from_the_leaving_atom": 172}, {"atoms": "Al6–O9", "group": "OH", "length_ang": 1.847, "bond_order": 0.48, "charge": -0.94, "hydrogen_bonds_accepted": 1, "angle_from_the_leaving_atom": 95}, {"atoms": "Al6–F10", "group": "F", "length_ang": 1.778, "bond_order": 0.47, "charge": -0.7, "hydrogen_bonds_accepted": 0, "angle_from_the_leaving_atom": 94}, {"atoms": "Al6–O13", "group": "OH₂", "length_ang": 2.0, "bond_order": 0.34, "charge": -0.73, "hydrogen_bonds_accepted": 0, "angle_from_the_leaving_atom": 87}]}, {"point": "saddle 2", "what": "Between the two ends of its descents, Al6–F11 forms.", "unstable_mode_per_cm": "108i", "that_mode_mostly_changes": ["Al6–F11"], "free_energy_at_25_C_kJ_per_mol": {"ωB97M-V": -20.2, "PBE0-D3(BJ)": -15.4, "r²SCAN-D4": -27.8, "LC-ωPBE-D3(BJ)": -14.3, "ωB97M-V in C-PCM": -27.7}, "energy_without_thermal_terms_by_ωB97M-V_kJ_per_mol": -107.4, "centre": "Al6", "centre's_charge": 1.49, "centre's_neighbours": [{"atoms": "Al6–N5", "group": "NH₂(Al), which leaves", "length_ang": 1.959, "bond_order": 0.43, "charge": -1.05, "hydrogen_bonds_accepted": 0}, {"atoms": "Al6–O7", "group": "OH₂", "length_ang": 2.007, "bond_order": 0.33, "charge": -0.72, "hydrogen_bonds_accepted": 0, "angle_from_the_leaving_atom": 86}, {"atoms": "Al6–O9", "group": "OH", "length_ang": 1.793, "bond_order": 0.54, "charge": -0.94, "hydrogen_bonds_accepted": 1, "angle_from_the_leaving_atom": 102}, {"atoms": "Al6–F10", "group": "F", "length_ang": 1.747, "bond_order": 0.52, "charge": -0.68, "hydrogen_bonds_accepted": 0, "angle_from_the_leaving_atom": 151}, {"atoms": "Al6–F11", "group": "F", "length_ang": 2.661, "bond_order": 0.13, "charge": -0.65, "hydrogen_bonds_accepted": 3, "angle_from_the_leaving_atom": 73}, {"atoms": "Al6–O13", "group": "OH₂", "length_ang": 1.925, "bond_order": 0.38, "charge": -0.74, "hydrogen_bonds_accepted": 0, "angle_from_the_leaving_atom": 94}]}, {"point": "intermediate 2", "what": "an intermediate with the bond whole, and a new group other than water on the metal", "molecules": "Al₂H₈NO₅F₂⁻ + NH₄⁺ + 4 H₂O", "free_energy_at_25_C_kJ_per_mol": {"ωB97M-V": -67.0, "PBE0-D3(BJ)": -66.9, "r²SCAN-D4": -72.9, "LC-ωPBE-D3(BJ)": -61.0, "ωB97M-V in C-PCM": -77.5}, "energy_without_thermal_terms_by_ωB97M-V_kJ_per_mol": -157.1, "centre": "Al6", "centre's_charge": 1.52, "centre's_neighbours": [{"atoms": "Al6–N5", "group": "NH₂(Al), which leaves", "length_ang": 1.956, "bond_order": 0.43, "charge": -1.04, "hydrogen_bonds_accepted": 0}, {"atoms": "Al6–O7", "group": "OH₂", "length_ang": 1.989, "bond_order": 0.33, "charge": -0.74, "hydrogen_bonds_accepted": 0, "angle_from_the_leaving_atom": 90}, {"atoms": "Al6–F10", "group": "F", "length_ang": 1.808, "bond_order": 0.43, "charge": -0.67, "hydrogen_bonds_accepted": 1, "angle_from_the_leaving_atom": 90}, {"atoms": "Al6–F11", "group": "F", "length_ang": 1.739, "bond_order": 0.53, "charge": -0.68, "hydrogen_bonds_accepted": 0, "angle_from_the_leaving_atom": 112}, {"atoms": "Al6–O15", "group": "OH", "length_ang": 1.787, "bond_order": 0.57, "charge": -0.95, "hydrogen_bonds_accepted": 1, "angle_from_the_leaving_atom": 125}]}, {"point": "saddle 3", "what": "Between the two ends of its descents, Al6–N5 breaks.", "unstable_mode_per_cm": "140i", "that_mode_mostly_changes": ["N5–Al6"], "free_energy_at_25_C_kJ_per_mol": {"ωB97M-V": -23.2, "PBE0-D3(BJ)": -14.9, "r²SCAN-D4": -29.9, "LC-ωPBE-D3(BJ)": -11.0, "ωB97M-V in C-PCM": -39.6}, "energy_without_thermal_terms_by_ωB97M-V_kJ_per_mol": -109.0, "centre": "Al6", "centre's_charge": 1.53, "centre's_neighbours": [{"atoms": "Al6–N5", "group": "NH₂(Al), which leaves", "length_ang": 3.201, "bond_order": 0.07, "charge": -1.1, "hydrogen_bonds_accepted": 0}, {"atoms": "Al6–O7", "group": "OH₂", "length_ang": 1.969, "bond_order": 0.33, "charge": -0.73, "hydrogen_bonds_accepted": 0, "angle_from_the_leaving_atom": 88}, {"atoms": "Al6–O8", "group": "OH₂", "length_ang": 1.901, "bond_order": 0.39, "charge": -0.74, "hydrogen_bonds_accepted": 0, "angle_from_the_leaving_atom": 74}, {"atoms": "Al6–O9", "group": "OH", "length_ang": 1.8, "bond_order": 0.54, "charge": -0.94, "hydrogen_bonds_accepted": 1, "angle_from_the_leaving_atom": 75}, {"atoms": "Al6–F10", "group": "F", "length_ang": 1.762, "bond_order": 0.48, "charge": -0.7, "hydrogen_bonds_accepted": 0, "angle_from_the_leaving_atom": 81}, {"atoms": "Al6–F11", "group": "F", "length_ang": 1.738, "bond_order": 0.51, "charge": -0.68, "hydrogen_bonds_accepted": 0, "angle_from_the_leaving_atom": 176}]}, {"point": "the products' complex", "molecules": "AlH₈NO₄ + AlH₂O₂F₂⁻ + NH₄⁺ + 3 H₂O", "free_energy_at_25_C_kJ_per_mol": {"ωB97M-V": -121.2, "PBE0-D3(BJ)": -113.7, "r²SCAN-D4": -127.5, "LC-ωPBE-D3(BJ)": -110.1, "ωB97M-V in C-PCM": -133.6}, "energy_without_thermal_terms_by_ωB97M-V_kJ_per_mol": -210.5, "centre": "Al6", "centre's_charge": 1.6, "centre's_neighbours": [{"atoms": "Al6–N5", "group": "NH₃(Al), which leaves", "length_ang": 5.758, "bond_order": 0, "charge": -0.8, "hydrogen_bonds_accepted": 0}, {"atoms": "Al6–O8", "group": "OH", "length_ang": 1.751, "bond_order": 0.59, "charge": -0.94, "hydrogen_bonds_accepted": 1}, {"atoms": "Al6–O9", "group": "OH", "length_ang": 1.755, "bond_order": 0.57, "charge": -0.93, "hydrogen_bonds_accepted": 2}, {"atoms": "Al6–F10", "group": "F", "length_ang": 1.728, "bond_order": 0.5, "charge": -0.63, "hydrogen_bonds_accepted": 2}, {"atoms": "Al6–F11", "group": "F", "length_ang": 1.707, "bond_order": 0.56, "charge": -0.66, "hydrogen_bonds_accepted": 0}]}], "barrier": {"at_25_C_kJ_per_mol": {"ωB97M-V": 43.8, "PBE0-D3(BJ)": 52.0, "r²SCAN-D4": 43.0, "LC-ωPBE-D3(BJ)": 50.0, "ωB97M-V in C-PCM": 38.0}, "range_over_the_methods_kJ_per_mol": 14.0, "that_range_as_percent_of_ωB97M-V's_barrier": 32, "by_ωB97M-V_it_runs": "from intermediate 2 to saddle 3", "its_parts_by_ωB97M-V_kJ_per_mol": {"energy_in_a_vacuum": 68.4, "the_continuum": -20.3, "zero_point_energy": -6.2, "thermal_enthalpy": -1.2, "minus_T_times_entropy": 3.0}, "the_same_rise_by_the_structures'_B3LYP-D4_kJ_per_mol": 52.3}, "rates": [{"celsius": 25, "barrier_by_ωB97M-V_kJ_per_mol": 43.8, "log10_of_the_rate_per_second_with_1_mol_per_L_of_etchant_with_its_parts_together": {"ωB97M-V": 5.1, "PBE0-D3(BJ)": 3.7, "r²SCAN-D4": 5.3, "LC-ωPBE-D3(BJ)": 4.0, "ωB97M-V in C-PCM": 6.1}}, {"celsius": 80, "barrier_by_ωB97M-V_kJ_per_mol": 44.1, "log10_of_the_rate_per_second_with_1_mol_per_L_of_etchant_with_its_parts_together": {"ωB97M-V": 6.3, "PBE0-D3(BJ)": 5.1, "r²SCAN-D4": 6.5, "LC-ωPBE-D3(BJ)": 5.4, "ωB97M-V in C-PCM": 7.2}}], "net_reaction": {"about": "That bond's reaction with the neutral reagent, between separate molecules in the continuum with no explicit water, each at 1 mol/L but for water, which is pure. The form of [OH][Al]([OH])(<-[OH2])[NH][Al]([OH])([OH])<-[OH2] that is used has NH₂(Al)(Al) and OH(Al) in place of the named form's NH(Al)(Al) and OH₂(Al), since none was found that is clearly lower by ωB97M-V. The form of [NH2][Al]([OH])([OH])<-[OH2] that is used has NH₃(Al) and OH(Al) in place of the named form's NH₂(Al) and OH₂(Al), since none was found that is clearly lower by ωB97M-V. Against eight measured equilibria, ωB97M-V's net reactions are 28 kJ/mol (109%) too favourable for the four in which HF replaces a borate's OH, and 6 (47%) off on average for the rest. Against the NBS tables (Wagman et al., J. Phys. Chem. Ref. Data 11, Suppl. 2, 1982), ωB97M-V in SMD hydrates a lone HF 14 kJ/mol (43%) too weakly, and a water 4 kJ/mol (16%) too strongly, which by itself makes the side with HF too high.", "smiles": "F + [OH][Al]([OH])(<-[OH2])[NH][Al]([OH])([OH])<-[OH2] >> [NH2][Al]([OH])([OH])<-[OH2] + [OH][Al]([OH])(<-[OH2])[F]", "free_energy_at_25_C_kJ_per_mol": {"ωB97M-V": -92.0, "PBE0-D3(BJ)": -82.6, "r²SCAN-D4": -89.3, "LC-ωPBE-D3(BJ)": -86.6, "CCSD(T)": -95.7, "ωB97M-V in C-PCM": -84.1}, "energy_without_thermal_terms_by_ωB97M-V_kJ_per_mol": -79.5}, "other_saddles_or_held_points": {"about": "These are the structures' own B3LYP-D4 energies, with no thermal terms, above the reactants' complex. None is on the paths above.", "list": [{"between": ["the products' complex", "intermediate 1"], "is_a_saddle": true, "energy_kJ_per_mol": 23.7, "changing_bonds_ang": ["N–Al 3.10"]}]}, "starts_in_the_search": 10419, "series": ["M(OH)₂(H₂O)–NHM(OH)₂(H₂O), in which what changes is the element M", "Al(OH)₂(H₂O)–NHAl(OH)₂(H₂O) with each etchant"], "structures_ang": {"the separate cluster": ["O 1.614 1.136 1.628", "Al 1.517 0.508 0.015", "O 2.827 0.975 -1.020", "O 1.413 -1.341 0.063", "N -0.236 0.937 -0.591", "Al -1.730 -0.054 0.120", "O -2.126 0.526 1.719", "O -3.175 0.139 -0.840", "O -1.031 -1.698 0.063", "H 2.448 1.080 2.113", "H 1.915 -1.864 -0.584", "H -0.255 0.839 -1.614", "H 0.401 -1.661 0.070", "H -0.409 1.936 -0.425", "H -1.412 0.585 2.367", "H -3.188 -0.247 -1.725", "H -1.440 -2.419 0.561", "H 2.867 0.623 -1.920"], "the reactants' complex": ["O 2.113 2.666 -0.860", "Al 0.940 1.583 -0.159", "O -0.629 2.208 -0.793", "O 0.935 1.517 1.603", "N 1.120 -0.199 -0.788", "Al 0.082 -1.740 -0.189", "O 0.240 -3.125 -1.273", "O -0.802 -1.820 1.358", "O -1.516 -1.039 -1.036", "F -2.704 1.012 -0.064", "F -0.840 2.296 -3.171", "N -1.641 0.566 2.349", "O 1.701 -2.402 0.806", "O -1.118 -0.249 -3.540", "O 2.326 -0.580 2.592", "H 3.052 2.495 -0.704", "H -1.490 1.770 -0.469", "H 1.807 0.208 2.273", "H 1.203 2.324 2.067", "H 0.949 -0.140 -1.799", "H -0.421 -3.198 -1.974", "H -0.346 -2.294 2.066", "H -2.017 -0.276 -0.608", "H -1.414 -0.783 -1.999", "H -0.719 2.280 -1.872", "H -1.391 -0.434 2.129", "H -0.749 1.096 2.314", "H -2.240 0.884 1.555", "H -2.109 0.666 3.253", "H 2.482 -2.641 0.282", "H 2.113 -0.442 -0.716", "H -1.854 -0.400 -4.152", "H -1.032 0.745 -3.462", "H 1.961 -0.795 3.463", "H 2.008 -1.758 1.519"], "saddle 1": ["O 0.993 0.723 1.610", "Al -0.520 1.366 0.468", "O -1.106 2.452 1.795", "O 0.445 0.461 -0.983", "N -1.593 -0.233 0.962", "Al -1.762 -1.775 -0.151", "O -0.597 -2.938 0.550", "O -0.989 -1.549 -1.747", "O -3.336 -2.562 -0.087", "F -3.259 -0.072 -1.380", "F 2.802 -0.112 0.012", "N 2.042 -2.718 -0.050", "O 3.120 2.437 -0.579", "O 0.555 2.916 -0.130", "O -1.874 1.813 -0.839", "H 1.807 0.390 1.129", "H -1.838 2.115 2.325", "H -2.513 1.001 -1.124", "H -0.035 -0.341 -1.375", "H -1.242 -0.542 1.873", "H -0.723 -3.187 1.476", "H 1.372 0.183 -0.778", "H -4.017 -1.989 -0.470", "H 1.530 2.777 -0.336", "H 1.009 -2.785 0.205", "H 2.374 -1.724 -0.006", "H -2.537 0.112 1.158", "H 2.594 -3.292 0.596", "H 2.179 -3.077 -1.000", "H 1.286 1.350 2.289", "H 3.132 1.460 -0.409", "H -1.619 -1.106 -2.337", "H 0.502 3.662 0.489", "H 3.384 2.543 -1.506", "H -1.565 2.244 -1.650"], "intermediate 1": ["O -0.219 -0.917 3.161", "Al 0.115 0.472 2.131", "O 0.126 2.085 2.848", "O 1.708 0.259 1.380", "N -1.251 0.366 0.819", "Al -0.968 -0.237 -1.068", "O 0.777 -1.065 -0.663", "O -0.490 -0.638 -2.981", "O -1.696 -1.916 -0.817", "F -2.465 0.516 -1.665", "F 1.969 -1.190 -2.944", "N -0.842 -3.081 1.436", "O 0.006 1.483 -1.377", "O 0.118 3.468 0.471", "O 2.454 1.321 -2.498", "H 0.430 -1.156 3.837", "H -0.631 2.346 3.390", "H 3.170 1.397 -1.850", "H 2.184 1.059 1.117", "H -2.007 -0.223 1.180", "H 1.377 -1.179 -1.452", "H -0.711 0.074 -3.601", "H -2.659 -1.927 -0.904", "H -0.652 4.055 0.423", "H -1.218 -2.635 0.528", "H 0.000 -3.626 1.225", "H -1.678 1.294 0.744", "H -0.601 -2.332 2.129", "H -1.544 -3.708 1.839", "H 0.928 1.450 -1.752", "H 1.289 -0.577 0.050", "H 0.486 -0.863 -3.128", "H 0.095 3.081 1.384", "H 0.011 2.196 -0.684", "H 2.388 0.348 -2.707"], "saddle 2": ["O 2.625 1.985 0.574", "Al 0.889 1.729 0.778", "O -0.111 3.144 0.482", "O 0.657 1.004 2.376", "N 0.312 0.431 -0.489", "Al -0.088 -1.451 -0.125", "O 0.119 -1.714 -2.104", "O -3.294 -0.848 1.678", "O 1.542 -2.110 0.225", "F -1.176 -2.818 -0.143", "F -2.407 -0.262 -0.663", "N 3.751 -0.533 0.172", "O -0.626 -1.117 1.693", "O -2.002 -0.585 -3.172", "O -2.716 2.370 -0.149", "H 2.905 2.572 -0.142", "H -0.036 3.902 1.077", "H -2.617 1.407 -0.335", "H -0.621 -1.299 -2.647", "H 0.995 0.437 -1.253", "H 0.365 1.561 3.109", "H -1.810 2.672 0.090", "H 1.601 -2.672 1.009", "H -2.277 -0.389 -2.230", "H 2.904 -1.180 0.187", "H 3.419 0.456 0.320", "H -0.550 0.787 -0.914", "H 4.231 -0.604 -0.730", "H 4.406 -0.795 0.915", "H -1.609 -1.058 1.840", "H -3.762 -1.696 1.681", "H -0.198 -0.297 2.102", "H -1.847 0.278 -3.585", "H 0.126 -2.654 -2.348", "H -3.100 -0.651 0.719"], "intermediate 2": ["O 0.569 0.591 -1.835", "Al -0.679 1.256 -0.764", "O -2.277 1.199 -1.514", "O -0.233 2.866 -0.193", "N -0.866 0.218 0.816", "Al -0.400 -1.658 1.116", "O -1.523 -2.174 -0.443", "O -0.320 -1.751 -2.801", "O 2.692 -0.646 -0.618", "F 0.627 -1.186 2.527", "F -1.570 -2.462 2.119", "N 2.640 0.544 1.935", "O -3.825 -0.836 -0.757", "O 1.468 3.116 1.855", "O 0.978 -2.512 0.363", "H 0.898 1.182 -2.527", "H -2.358 1.422 -2.452", "H -1.105 -2.056 -1.341", "H -0.096 3.565 -0.846", "H -0.429 0.740 1.581", "H 2.155 -1.397 -0.251", "H 0.779 -3.044 -0.418", "H 2.004 -0.126 -1.100", "H 0.812 3.047 1.106", "H 3.504 0.514 2.482", "H 2.250 1.515 1.933", "H -1.871 0.264 1.028", "H 1.931 -0.108 2.333", "H 2.815 0.222 0.955", "H -3.324 -0.021 -1.045", "H -4.267 -0.588 0.068", "H 0.086 -0.885 -2.525", "H 0.936 3.302 2.643", "H -2.426 -1.756 -0.503", "H 0.426 -2.357 -2.924"], "saddle 3": ["O 0.456 1.431 1.065", "Al 1.297 1.145 -0.505", "O 2.998 1.124 0.014", "O 0.845 2.445 -1.633", "N 0.799 -0.413 -1.267", "Al -0.798 -2.144 0.900", "O -0.511 -0.672 2.175", "O -2.084 -1.003 0.089", "O 0.939 -2.535 1.169", "F -0.974 -3.202 -0.499", "F -1.764 -3.010 2.057", "N 2.875 -0.847 2.001", "O -2.309 -0.674 -2.551", "O -1.724 2.000 -2.270", "O -2.204 1.619 0.467", "H 0.842 2.080 1.671", "H 3.665 0.951 -0.665", "H -1.259 1.706 0.743", "H 0.910 3.354 -1.308", "H 1.281 -1.296 -1.132", "H -0.086 0.173 1.787", "H -2.189 1.862 -0.486", "H 1.294 -3.160 0.524", "H -2.064 2.681 -2.868", "H 3.027 -0.107 1.269", "H 3.748 -1.356 2.169", "H 0.056 -0.534 -1.948", "H 2.113 -1.524 1.674", "H 2.582 -0.401 2.875", "H -3.202 -0.779 -2.912", "H -2.139 0.300 -2.548", "H -2.186 -1.026 -0.904", "H -0.759 2.215 -2.115", "H -1.313 -0.376 2.634", "H -2.160 -0.029 0.326"], "the products' complex": ["O 1.312 2.412 -2.206", "Al 0.566 1.026 -1.372", "O -0.614 -0.030 -2.230", "O 1.077 0.668 0.306", "N 2.070 -0.186 -2.047", "Al -1.979 -0.028 2.045", "O 1.414 -3.213 -1.226", "O -2.686 0.642 0.590", "O -0.732 1.117 2.510", "F -1.308 -1.589 1.730", "F -3.122 -0.273 3.288", "N 1.551 -1.789 1.241", "O -0.464 3.608 1.487", "O -1.134 -2.344 -0.998", "O -0.978 2.152 -0.749", "H 0.832 3.248 -2.146", "H -1.492 0.351 -2.358", "H -0.256 0.974 3.339", "H 0.499 0.968 1.032", "H 1.935 -1.174 -1.806", "H -0.753 2.821 -0.052", "H 1.486 -4.173 -1.334", "H -1.676 1.584 -0.306", "H -1.237 -2.124 -0.053", "H 2.347 -1.863 1.879", "H 1.660 -2.447 0.444", "H 2.982 0.084 -1.669", "H -0.603 2.749 1.966", "H 0.679 -2.011 1.738", "H -3.261 0.086 0.046", "H 1.449 -0.793 0.853", "H -1.200 4.177 1.759", "H -0.961 -1.466 -1.446", "H 0.440 -3.014 -1.192", "H 2.159 -0.149 -3.066"]}, "run_times": ["search by a learned potential (OrbMol-v2) plus a model of solvation (35 atoms): 932 s on 32 vCPUs (AMD EPYC).", "convergence of saddles, with the descents to their ends, by B3LYP-D4 in C-PCM water, in PySCF, 8 runs (35 atoms): 800 to 2,437 s each on 16 vCPUs (AMD EPYC, Intel Xeon).", "relaxation of the lowest candidates by B3LYP-D4 in C-PCM water, in PySCF, 7 runs (35 atoms): 178 to 713 s each on 16 vCPUs (AMD EPYC, Intel Xeon).", "search by a learned potential (OrbMol-v2) plus a model of solvation, 10 runs (11 to 35 atoms): 48 to 2,425 s each on 16 vCPUs (AMD EPYC, Intel Xeon).", "vibrations by B3LYP-D4 in C-PCM water, in PySCF, 10 runs (35 atoms): 904 to 1,661 s each on 32 vCPUs (AMD EPYC, Intel Xeon).", "def2-TZVPD single points in PySCF, in four functionals in SMD water, and in ωB97M-V also in C-PCM and a vacuum, 15 runs (35 atoms): 1,020 to 1,883 s each on 8 vCPUs (AMD EPYC, Intel Xeon).", "relaxation of the lowest candidates by B3LYP-D4 in C-PCM water, in PySCF (18 atoms): 235 s on 8 vCPUs (Intel Xeon).", "vibrations by B3LYP-D4 in C-PCM water, in PySCF, 3 runs (17 to 18 atoms): 160 to 231 s each on 16 vCPUs (AMD EPYC).", "relaxation of the lowest candidates by B3LYP-D4 in C-PCM water, in PySCF, 6 runs (2 to 17 atoms): 12 to 290 s each on 4 vCPUs (AMD EPYC).", "def2-TZVPD single points in PySCF, in four functionals in SMD water, and in ωB97M-V also in C-PCM and a vacuum, 6 runs (2 to 18 atoms): 11 to 391 s each on 4 vCPUs (AMD EPYC, Intel Xeon).", "search by a learned potential (OrbMol-v2) plus a model of solvation, 2 runs (2 to 9 atoms): 11 to 191 s each on 4 vCPUs (AMD EPYC).", "vibrations by B3LYP-D4 in C-PCM water, in PySCF, 3 runs (2 to 11 atoms): 7 to 144 s each on 4 vCPUs (AMD EPYC, Intel Xeon)."]}